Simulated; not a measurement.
{"formula": "CeAuSb2", "space_group": "P4/nmm", "property": "a calculation that gave no result", "of": {"calculation": "magnetocrystalline anisotropy", "settings": {"functional": "r2SCAN", "self-consistent": false}}, "method": {"name": "magnetocrystalline anisotropy, for the crystal as relaxed in r²SCAN+rVV10", "program": "dft"}, "notes": ["The remaining notes are on the crystal's structure and ground state.", "r²SCAN leaves the 4f electron of trivalent Ce at the Fermi level, which can make an insulator a metal. A partly filled 4f shell has several states in r²SCAN, and a calculation can end in one that is up to 0.1 eV per atom above the lowest.", "r²SCAN+rVV10 can give a metal moments that are too large, or that the real one lacks, and can choose the wrong order."], "caution": "The crystal's structure or ground state is in some doubt; see the notes after the results.", "structure": {"origin_choice": 2, "cell": {"a": 4.418, "c": 10.281}, "sites": [["Ce", "2c", 0.25, 0.25, 0.2539], ["Au", "2a", 0.75, 0.25, 0], ["Sb", "2b", 0.75, 0.25, 0.5], ["Sb", "2c", 0.25, 0.25, 0.8237]], "relaxed_in": "r²SCAN+rVV10", "starting_structure": "a calculated one from the Materials Project"}, "ground_state": {"method": "r²SCAN+rVV10", "program": "dft", "energy_above_hull_meV_per_atom": 8, "magnetic_order": "antiferromagnetic", "kind_of_order_is_decided_in_this_method": false}, "notes_on_the_results": {"notes": ["The anisotropy is not settled, since the spins' response to spin–orbit coupling could not be solved.", "The remaining notes are on the crystal's structure and ground state.", "The magnetic order is undecided, since the lowest states are too close to rank with confidence.", "A distortion to a lower symmetry strains the crystal by up to 0.3%, which is averaged out in the structure that is given."]}, "run_times": {"this_calculation": ["r²SCAN single point with force-theorem magnetic anisotropy, stopped by an error (16 atoms, 108 k-points, spin-polarised): 6.5 min on 16 vCPUs (AMD EPYC)."]}}